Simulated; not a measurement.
{"material": "In₀.₁₂₅Al₀.₃₁₂₅Ga₀.₅₆₂₅N/GaN on GaN(10−10)", "family": "junctions of wurtzite nitrides and oxides", "design": {"substrate": "GaN", "face": "10-10", "first": "In0.125Al0.3125Ga0.5625N", "second": "GaN"}, "junction": "In₀.₁₂₅Al₀.₃₁₂₅Ga₀.₅₆₂₅N/GaN on GaN(10−10)", "substrate": "GaN", "face": "10-10", "method": "VASP. Each layer is strained to the substrate's lattice and relaxed in r²SCAN+rVV10. Its band edges are HSE06's, plus the shift that spin–orbit coupling gives the valence edge in r²SCAN. A superlattice of the two, relaxed in r²SCAN, lines them up. An alloy's conduction edge is the centre of its lowest unfolded valley.", "check_against_measurements": {"summary": "Against ten measured wurtzite junctions, all with GaN or ZnO as one side, changes in the barrier for holes were worse than predicting none. That comes from ScAlN on GaN, which missed a second-hand value (Jin et al., 2020, as quoted by Lonergan et al., 2026) by 0.79 eV. Our DFT code gives the same barrier within 0.01, and the cause is unchecked. Scandium was left out of these rules after that was seen. The other nine missed by 0.07 on average, where their measured barriers average only 0.11 and none is over 0.25, so they miss the bar too. Of four barriers for electrons, two came out at about half the measured value, and one at over twice it. Larger barriers are unchecked, and the gaps weren't scored.", "properties": {"barrier for electrons": {"bar": "missed, with only four measured junctions against the six needed, which were 0.18 eV off on barriers that average 0.33", "least_change_taken_as_resolved": "0.35 eV"}, "barrier for holes": {"bar": "missed, with an error in a change of 0.25 eV, or 0.09 without one junction with scandium, where predicting no change has 0.17 and the bar is half of that", "least_change_taken_as_resolved": "0.35 eV"}}, "failed": {"barrier for holes, counting one junction with scandium, which was then left out of the family": "an error in a change of 0.25 eV, against a bar of 0.09 and 0.17 for predicting no change"}}, "limits": "The atoms are at rest and the interfaces abrupt. Each layer is taken as coherent and uniform, whether or not it could be grown so. This method's gaps are mostly too small, by up to about 0.3 eV in cubic III–V compounds, 0.5 in cubic II–VI ones and 0.9 in ZnO, so it can close a narrow gap that is really open. An alloy's small cell can split its top valence bands without any strain, which lifts its valence edge. The small cell also mixes the valleys, so the conduction edge can lie 0.3 eV above the cell's lowest level, and is then uncertain by about 0.1.", "definition": "A barrier is the step in energy that a carrier meets in passing from the first layer into the second, as the mean of the superlattice's two interfaces. For electrons it is the second layer's conduction edge less the first's, and for holes the first layer's valence edge less the second's.", "barriers_eV": {"HSE06": {"electrons": 0.01, "holes": -0.024}, "HSE06 with spin–orbit coupling": {"electrons": 0.01, "holes": -0.025}}, "alignment_as_calculated": "of type II, with electrons in the first layer and holes in the second, whose edges lie 3.21 eV apart, though its smaller barrier is near enough to zero for the method's error to change the type", "first_layer": {"material": "In0.125Al0.3125Ga0.5625N", "cell": "one special quasirandom structure of 32 atoms", "unstrained_a_by_Vegards_law_A": 3.202, "mean_strain_in_plane_percent": -0.32, "strain_along_growth_axis_percent": 0.31, "mean_tensile_stress_in_plane_GPa": -1.4, "mean_bond_lengths_A": {"Al–N": 1.908, "Ga–N": 1.95, "In–N": 2.093}, "band_gap_eV": {"HSE06": 3.237, "HSE06 with spin–orbit coupling": 3.237}, "HSE06_valleys_above_conduction_edge_eV": {"Γ": [0.0], "U": [1.98, 2.06, 2.03], "K": [2.8], "M": [2.86, 3.0, 2.84]}, "r2SCAN_splitting_of_top_two_valence_bands_by_strain_and_the_cells_low_symmetry_eV": 0.144, "structure_before_relaxing": {"cell_A": [[10.362, 0.0, 0.0], [0.0, 6.364, 0.0], [0.0, -3.182, 5.557]], "symbols": ["In", "N", "Al", "N", "Al", "N", "Al", "N", "Ga", "N", "Al", "N", "Ga", "N", "Ga", "N", "Ga", "N", "Ga", "N", "Ga", "N", "Ga", "N", "Ga", "N", "In", "N", "Ga", "N", "Al", "N"], "positions_A": [[1.295, 0.0, 1.852], [3.238, 0.0, 1.852], [3.886, 1.591, 0.926], [0.648, 1.591, 0.926], [1.295, -1.591, 4.631], [3.238, -1.591, 4.631], [3.886, 0.0, 3.705], [0.648, 0.0, 3.705], [1.295, 3.182, 1.852], [3.238, 3.182, 1.852], [3.886, 4.773, 0.926], [0.648, 4.773, 0.926], [1.295, 1.591, 4.631], [3.238, 1.591, 4.631], [3.886, 3.182, 3.705], [0.648, 3.182, 3.705], [6.476, 0.0, 1.852], [8.419, 0.0, 1.852], [9.067, 1.591, 0.926], [5.829, 1.591, 0.926], [6.476, -1.591, 4.631], [8.419, -1.591, 4.631], [9.067, 0.0, 3.705], [5.829, 0.0, 3.705], [6.476, 3.182, 1.852], [8.419, 3.182, 1.852], [9.067, 4.773, 0.926], [5.829, 4.773, 0.926], [6.476, 1.591, 4.631], [8.419, 1.591, 4.631], [9.067, 3.182, 3.705], [5.829, 3.182, 3.705]]}, "structure_after_relaxing": {"cell_A": [[10.362, 0.0, 0.0], [0.0, 6.364, 0.0], [0.0, -3.182, 5.563]], "symbols": ["In", "N", "Al", "N", "Al", "N", "Al", "N", "Ga", "N", "Al", "N", "Ga", "N", "Ga", "N", "Ga", "N", "Ga", "N", "Ga", "N", "Ga", "N", "Ga", "N", "In", "N", "Ga", "N", "Al", "N"], "positions_A": [[1.36, 0.034, 1.881], [3.484, -0.001, 1.86], [3.908, 1.596, 0.905], [0.613, 1.687, 0.832], [1.275, -1.583, 4.644], [3.204, -1.555, 4.662], [3.908, -0.016, 3.724], [0.613, -0.029, 3.837], [1.334, 3.166, 1.857], [3.302, 3.168, 1.818], [3.916, 4.756, 0.916], [0.775, 4.688, 0.871], [1.336, 1.586, 4.623], [3.304, 1.55, 4.648], [3.863, 3.192, 3.711], [0.638, 3.215, 3.722], [6.404, 0.014, 1.865], [8.354, 0.101, 1.919], [9.025, 1.608, 0.926], [5.791, 1.6, 0.899], [6.469, -1.598, 4.635], [8.426, -1.635, 4.617], [9.024, 0.008, 3.722], [5.79, -0.016, 3.724], [6.433, 3.163, 1.868], [8.37, 3.091, 1.967], [9.037, 4.765, 0.916], [5.819, 4.76, 0.914], [6.431, 1.592, 4.613], [8.368, 1.637, 4.504], [9.057, 3.176, 3.703], [5.799, 3.193, 3.709]]}}, "second_layer": {"material": "GaN", "cell": "four atoms", "unstrained_a_by_Vegards_law_A": 3.182, "mean_strain_in_plane_percent": 0.0, "strain_along_growth_axis_percent": -0.0, "mean_tensile_stress_in_plane_GPa": 0.0, "mean_bond_lengths_A": {"Ga–N": 1.947}, "band_gap_eV": {"HSE06": 3.224, "HSE06 with spin–orbit coupling": 3.222}, "HSE06_valleys_above_conduction_edge_eV": {"Γ": [-0.0], "U": [2.18, 2.18, 2.18], "K": [3.11], "M": [3.15, 3.15, 3.15]}, "r2SCAN_splitting_of_top_two_valence_bands_eV": 0.004, "structure_before_relaxing": {"cell_A": [[5.181, 0.0, 0.0], [0.0, 3.182, 0.0], [0.0, -1.591, 2.756]], "symbols": ["Ga", "N", "Ga", "N"], "positions_A": [[1.295, 0.0, 1.837], [3.238, 0.0, 1.837], [3.886, 1.591, 0.919], [0.648, 1.591, 0.919]]}, "structure_after_relaxing": {"cell_A": [[5.181, 0.0, 0.0], [0.0, 3.182, 0.0], [0.0, -1.591, 2.756]], "symbols": ["Ga", "N", "Ga", "N"], "positions_A": [[1.291, 0.0, 1.837], [3.243, 0.0, 1.837], [3.881, 1.591, 0.919], [0.652, 1.591, 0.919]]}}, "superlattice_before_relaxing": {"cell_A": [[10.362, 0.0, 0.0], [0.0, 6.364, 0.0], [0.0, 0.0, 22.149]], "symbols": ["In", "N", "Al", "N", "Al", "N", "Al", "N", "Ga", "N", "Al", "N", "Ga", "N", "Ga", "N", "Ga", "N", "Ga", "N", "Ga", "N", "Ga", "N", "Ga", "N", "In", "N", "Ga", "N", "Al", "N", "In", "N", "Al", "N", "Al", "N", "Al", "N", "Ga", "N", "Al", "N", "Ga", "N", "Ga", "N", "Ga", "N", "Ga", "N", "Ga", "N", "Ga", "N", "Ga", "N", "In", "N", "Ga", "N", "Al", "N", "Ga", "N", "Ga", "N", "Ga", "N", "Ga", "N", "Ga", "N", "Ga", "N", "Ga", "N", "Ga", "N", "Ga", "N", "Ga", "N", "Ga", "N", "Ga", "N", "Ga", "N", "Ga", "N", "Ga", "N", "Ga", "N", "Ga", "N", "Ga", "N", "Ga", "N", "Ga", "N", "Ga", "N", "Ga", "N", "Ga", "N", "Ga", "N", "Ga", "N", "Ga", "N", "Ga", "N", "Ga", "N", "Ga", "N", "Ga", "N", "Ga", "N", "Ga", "N"], "positions_A": [[1.36, 0.034, 1.881], [3.484, 6.363, 1.86], [3.908, 1.596, 0.905], [0.613, 1.687, 0.832], [1.275, 4.781, 4.644], [3.204, 4.809, 4.662], [3.908, 6.348, 3.724], [0.613, 6.335, 3.837], [1.334, 3.166, 1.857], [3.302, 3.168, 1.818], [3.916, 4.756, 0.916], [0.775, 4.688, 0.871], [1.336, 1.586, 4.623], [3.304, 1.55, 4.648], [3.863, 3.192, 3.711], [0.638, 3.215, 3.722], [6.404, 0.014, 1.865], [8.354, 0.101, 1.919], [9.025, 1.608, 0.926], [5.791, 1.6, 0.899], [6.469, 4.766, 4.635], [8.426, 4.729, 4.617], [9.024, 0.008, 3.722], [5.79, 6.348, 3.724], [6.433, 3.163, 1.868], [8.37, 3.091, 1.967], [9.037, 4.765, 0.916], [5.819, 4.76, 0.914], [6.431, 1.592, 4.613], [8.368, 1.637, 4.504], [9.057, 3.176, 3.703], [5.799, 3.193, 3.709], [1.36, 3.216, 7.444], [3.484, 3.181, 7.423], [3.908, 4.778, 6.469], [0.613, 4.869, 6.395], [1.275, 1.599, 10.207], [3.204, 1.627, 10.225], [3.908, 3.166, 9.288], [0.613, 3.153, 9.4], [1.334, 6.348, 7.42], [3.302, 6.35, 7.381], [3.916, 1.574, 6.48], [0.775, 1.506, 6.434], [1.336, 4.768, 10.186], [3.304, 4.732, 10.212], [3.863, 0.01, 9.275], [0.638, 0.033, 9.286], [6.404, 3.196, 7.428], [8.354, 3.283, 7.482], [9.025, 4.79, 6.49], [5.791, 4.782, 6.462], [6.469, 1.584, 10.198], [8.426, 1.547, 10.18], [9.024, 3.19, 9.286], [5.79, 3.166, 9.288], [6.433, 6.345, 7.431], [8.37, 6.273, 7.53], [9.037, 1.583, 6.479], [5.819, 1.578, 6.477], [6.431, 4.774, 10.177], [8.368, 4.819, 10.067], [9.057, 6.358, 9.266], [5.799, 0.011, 9.272], [1.291, 0.0, 12.964], [3.243, -0.0, 12.964], [3.881, 1.591, 12.045], [0.652, 1.591, 12.045], [1.291, 4.773, 15.719], [3.243, 4.773, 15.719], [3.881, 6.364, 14.801], [0.652, 0.0, 14.801], [1.291, 3.182, 18.475], [3.243, 3.182, 18.475], [3.881, 4.773, 17.556], [0.652, 4.773, 17.556], [1.291, 1.591, 21.231], [3.243, 1.591, 21.231], [3.881, 3.182, 20.312], [0.652, 3.182, 20.312], [1.291, 3.182, 12.964], [3.243, 3.182, 12.964], [3.881, 4.773, 12.045], [0.652, 4.773, 12.045], [1.291, 1.591, 15.719], [3.243, 1.591, 15.719], [3.881, 3.182, 14.801], [0.652, 3.182, 14.801], [1.291, 0.0, 18.475], [3.243, -0.0, 18.475], [3.881, 1.591, 17.556], [0.652, 1.591, 17.556], [1.291, 4.773, 21.231], [3.243, 4.773, 21.231], [3.881, 6.364, 20.312], [0.652, -0.0, 20.312], [6.472, 0.0, 12.964], [8.424, -0.0, 12.964], [9.062, 1.591, 12.045], [5.833, 1.591, 12.045], [6.472, 4.773, 15.719], [8.424, 4.773, 15.719], [9.062, 6.364, 14.801], [5.833, 0.0, 14.801], [6.472, 3.182, 18.475], [8.424, 3.182, 18.475], [9.062, 4.773, 17.556], [5.833, 4.773, 17.556], [6.472, 1.591, 21.231], [8.424, 1.591, 21.231], [9.062, 3.182, 20.312], [5.833, 3.182, 20.312], [6.472, 3.182, 12.964], [8.424, 3.182, 12.964], [9.062, 4.773, 12.045], [5.833, 4.773, 12.045], [6.472, 1.591, 15.719], [8.424, 1.591, 15.719], [9.062, 3.182, 14.801], [5.833, 3.182, 14.801], [6.472, 0.0, 18.475], [8.424, -0.0, 18.475], [9.062, 1.591, 17.556], [5.833, 1.591, 17.556], [6.472, 4.773, 21.231], [8.424, 4.773, 21.231], [9.062, 6.364, 20.312], [5.833, -0.0, 20.312]]}, "superlattice_after_relaxing": {"cell_A": [[10.362, 0.0, 0.0], [0.0, 6.364, 0.0], [0.0, 0.0, 22.149]], "symbols": ["In", "N", "Al", "N", "Al", "N", "Al", "N", "Ga", "N", "Al", "N", "Ga", "N", "Ga", "N", "Ga", "N", "Ga", "N", "Ga", "N", "Ga", "N", "Ga", "N", "In", "N", "Ga", "N", "Al", "N", "In", "N", "Al", "N", "Al", "N", "Al", "N", "Ga", "N", "Al", "N", "Ga", "N", "Ga", "N", "Ga", "N", "Ga", "N", "Ga", "N", "Ga", "N", "Ga", "N", "In", "N", "Ga", "N", "Al", "N", "Ga", "N", "Ga", "N", "Ga", "N", "Ga", "N", "Ga", "N", "Ga", "N", "Ga", "N", "Ga", "N", "Ga", "N", "Ga", "N", "Ga", "N", "Ga", "N", "Ga", "N", "Ga", "N", "Ga", "N", "Ga", "N", "Ga", "N", "Ga", "N", "Ga", "N", "Ga", "N", "Ga", "N", "Ga", "N", "Ga", "N", "Ga", "N", "Ga", "N", "Ga", "N", "Ga", "N", "Ga", "N", "Ga", "N", "Ga", "N", "Ga", "N", "Ga", "N"], "positions_A": [[1.353, 0.024, 1.871], [3.48, 6.363, 1.893], [3.921, 1.595, 0.958], [0.593, 1.705, 0.873], [1.279, 4.782, 4.661], [3.205, 4.809, 4.672], [3.906, 6.349, 3.745], [0.622, 6.333, 3.843], [1.334, 3.179, 1.875], [3.304, 3.173, 1.844], [3.922, 4.763, 0.954], [0.768, 4.676, 0.847], [1.333, 1.589, 4.639], [3.303, 1.551, 4.66], [3.863, 3.191, 3.733], [0.64, 3.221, 3.74], [6.411, 0.014, 1.884], [8.362, 0.092, 1.928], [9.015, 1.62, 0.953], [5.8, 1.605, 0.926], [6.473, 4.768, 4.65], [8.43, 4.731, 4.642], [9.033, 0.004, 3.738], [5.792, 6.349, 3.741], [6.439, 3.171, 1.891], [8.371, 3.106, 1.992], [9.03, 4.76, 0.895], [5.825, 4.762, 0.927], [6.44, 1.592, 4.628], [8.38, 1.635, 4.531], [9.061, 3.18, 3.726], [5.801, 3.194, 3.729], [1.356, 3.214, 7.49], [3.482, 3.181, 7.409], [3.906, 4.777, 6.467], [0.619, 4.86, 6.415], [1.275, 1.572, 10.219], [3.188, 1.627, 10.135], [3.906, 3.173, 9.261], [0.605, 3.148, 9.457], [1.335, 6.348, 7.429], [3.304, 6.35, 7.363], [3.918, 1.575, 6.48], [0.77, 1.512, 6.454], [1.282, 4.788, 10.233], [3.245, 4.73, 10.142], [3.86, -0.0, 9.246], [0.627, 0.031, 9.286], [6.407, 3.2, 7.442], [8.359, 3.29, 7.529], [9.032, 4.784, 6.514], [5.79, 4.78, 6.473], [6.471, 1.581, 10.188], [8.426, 1.539, 10.177], [9.024, 3.199, 9.341], [5.794, 3.179, 9.302], [6.435, 6.34, 7.441], [8.37, 6.253, 7.569], [9.031, 1.578, 6.521], [5.825, 1.578, 6.493], [6.47, 4.777, 10.198], [8.428, 4.82, 10.224], [9.059, 6.342, 9.306], [5.803, -0.003, 9.28], [1.294, 0.004, 12.965], [3.246, -0.001, 12.931], [3.867, 1.592, 11.993], [0.67, 1.573, 12.004], [1.292, 4.772, 15.701], [3.245, 4.773, 15.711], [3.883, 6.363, 14.779], [0.653, 0.002, 14.793], [1.295, 3.181, 18.442], [3.246, 3.18, 18.488], [3.882, 4.774, 17.559], [0.653, 4.777, 17.538], [1.289, 1.616, 21.221], [3.252, 1.59, 21.321], [3.88, 3.171, 20.339], [0.658, 3.185, 20.266], [1.289, 3.171, 12.942], [3.242, 3.179, 12.937], [3.877, 4.768, 12.005], [0.651, 4.782, 12.064], [1.295, 1.591, 15.703], [3.246, 1.59, 15.708], [3.881, 3.181, 14.781], [0.653, 3.178, 14.781], [1.29, 0.003, 18.464], [3.243, 0.002, 18.492], [3.881, 1.59, 17.554], [0.655, 1.589, 17.535], [1.344, 4.756, 21.183], [3.298, 4.775, 21.298], [3.879, 6.376, 20.341], [0.663, 0.004, 20.312], [6.465, 0.001, 12.948], [8.419, 0.005, 12.958], [9.068, 1.58, 12.022], [5.822, 1.587, 12.022], [6.47, 4.772, 15.705], [8.423, 4.771, 15.698], [9.061, 6.365, 14.786], [5.831, -0.001, 14.786], [6.468, 3.179, 18.462], [8.42, 3.171, 18.43], [9.06, 4.774, 17.535], [5.834, 4.775, 17.547], [6.466, 1.595, 21.241], [8.421, 1.6, 21.236], [9.061, 3.171, 20.257], [5.823, 3.169, 20.298], [6.467, 3.177, 12.943], [8.424, 3.172, 12.939], [9.06, 4.778, 12.052], [5.828, 4.773, 12.032], [6.468, 1.591, 15.703], [8.42, 1.592, 15.69], [9.061, 3.18, 14.778], [5.833, 3.182, 14.782], [6.471, 0.005, 18.466], [8.425, 0.014, 18.438], [9.064, 1.592, 17.516], [5.83, 1.59, 17.54], [6.429, 4.772, 21.207], [8.359, 4.774, 21.058], [9.061, 6.384, 20.272], [5.824, 0.017, 20.304]]}, "run_times": ["r²SCAN+rVV10 relaxation of a strained layer in VASP, 2 runs (4 to 32 atoms): 87 to 1,506 s each on 16 vCPUs (Intel Xeon).", "r²SCAN and HSE06 levels of a strained layer in VASP, 2 runs (4 to 32 atoms): 257 to 3,526 s each on 16 vCPUs (AMD EPYC).", "r²SCAN levels of a strained layer, without and with spin–orbit coupling, in VASP, 2 runs (4 to 32 atoms): 47 to 654 s each on 16 vCPUs (AMD EPYC).", "r²SCAN relaxation of the superlattice in VASP, 2 runs (128 atoms): 3,407 to 5,863 s each on 60 vCPUs (AMD EPYC)."]}